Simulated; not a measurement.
{"formula": "Sb2Te3", "space_group": "C2/m", "property": "Seebeck coefficient against doping and temperature", "of": {"carriers": "electrons"}, "method": {"name": "Boltzmann equation at a constant relaxation time, on r²SCAN's bands with spin–orbit coupling and without rVV10", "program": "The DFT code and BoltzTraP2 26.3.1", "known_error": "In our tests on 18 doped crystals with gaps under 1 eV in r²SCAN, it missed 76 measured coefficients by 24 μV/K in the median, and nine in ten by under 100. Our checks add no k-points between the lines that a note describes, so a value can occasionally be off by several times what they show, above all where many bands cross near an edge, as in a supercell."}, "notes": ["The undoped values hang on the gap, and the coefficient above all on the assumption that electrons and holes have the same relaxation time. At 300 K they hold only for a perfect crystal, since a real one's defects can outnumber so few carriers.", "Each mass is that of one parabolic band with as many electrons and the same conductivity or Seebeck coefficient. Those are of the electrons alone, and count the undoped crystal's own among them.", "The values without an axis are for grains of all orientations side by side. In so low a symmetry the axes are the conductivity's principal ones, which are found anew at each doping and temperature.", "While one sign of carrier conducts, the coefficient depends on how the relaxation time changes with energy, and not on its length. The second set of values has scattering in proportion to the density of states, which in doped crystals missed measurements by more, nearly always falling short, and sometimes had the wrong sign.", "The highest power factor is sought among the dopings of 10¹⁷ to 10²¹ per cm³ that give the coefficient the carriers' own sign, and leave the Fermi level within 0.5 eV of the gap.", "Doping only moves the Fermi level in the static crystal's bands, which is crude at 10²¹ per cm³. Phonon drag and polarons are left out, and whether the crystal can be so doped or so heated isn't calculated.", "The remaining notes are on the crystal's structure and ground state.", "The ground state's two gaps alone don't show whether spin–orbit coupling has inverted the bands.", "Without spin–orbit coupling, a narrow gap in r²SCAN+rVV10 of a compound of Sb, Te, Hg or Tl can be too wide as well as too narrow.", "With spin–orbit coupling a gap in r²SCAN+rVV10 is usually too narrow, unless the bands are inverted, so it needn't be nearer the real one than the gap without."], "caution": "Some of these results are doubtful; see the notes after them.", "values": {"net_doping_per_cm3": [1e+18, 1e+19, 1e+20, 1e+21], "seebeck_coefficient_microvolt_per_K": {"300 K": [-388, -216, -76, -27], "600 K": [-97, -266, -138, -51], "900 K": [-50, -114, -180, -74]}, "seebeck_coefficient_with_scattering_by_density_of_states_microvolt_per_K": {"300 K": [-269, -110, -43, 11], "600 K": [null, -178, -73, 29], "900 K": [-60, -92, -99, 23]}, "seebeck_coefficient_by_axis_microvolt_per_K": {"best conducting": {"300 K": [-381, -209, -74, -19], "600 K": [-71, -254, -132, -34], "900 K": [-33, -97, -172, -74]}, "second": {"300 K": [-402, -228, -80, -23], "600 K": [-126, -294, -141, -48], "900 K": [-97, -173, -182, -50]}, "third": {"300 K": [-381, -208, -71, -46], "600 K": [-110, -232, -145, -82], "900 K": [-14, -53, -193, -110]}}, "conductivity_over_relaxation_time_1e18_per_ohm_m_s": {"300 K": [0.18, 1.6, 12, 50], "600 K": [0.64, 1.4, 10, 47], "900 K": [2.6, 2.8, 8.7, 43]}, "conductivity_over_relaxation_time_by_axis_1e18_per_ohm_m_s": {"best conducting": {"300 K": [0.25, 2.2, 16, 62], "600 K": [0.89, 1.9, 13, 56], "900 K": [3.4, 3.7, 11, 50]}, "second": {"300 K": [0.19, 1.8, 15, 55], "600 K": [0.65, 1.6, 13, 53], "900 K": [2.6, 2.9, 11, 48]}, "third": {"300 K": [0.097, 0.86, 5.8, 35], "600 K": [0.39, 0.74, 5.1, 34], "900 K": [1.7, 1.8, 4.7, 31]}}, "undoped_seebeck_coefficient_microvolt_per_K": {"300 K": null, "600 K": -37, "900 K": -42}, "undoped_seebeck_coefficient_with_scattering_by_density_of_states_microvolt_per_K": {"300 K": null, "600 K": null, "900 K": -56}, "undoped_seebeck_coefficient_by_axis_microvolt_per_K": {"best conducting": {"300 K": 35, "600 K": -10, "900 K": -25}, "second": {"300 K": null, "600 K": -26, "900 K": -85}, "third": {"300 K": -395, "600 K": -118, "900 K": -11}}, "undoped_conductivity_over_relaxation_time_1e18_per_ohm_m_s": {"300 K": 0.019, "600 K": 0.62, "900 K": 2.5}, "undoped_conductivity_over_relaxation_time_by_axis_1e18_per_ohm_m_s": {"best conducting": {"300 K": 0.028, "600 K": 0.87, "900 K": 3.4}, "second": {"300 K": 0.02, "600 K": 0.62, "900 K": 2.6}, "third": {"300 K": 0.0084, "600 K": 0.37, "900 K": 1.7}}, "undoped_carriers_of_each_sign_per_cm3": {"300 K": 5.3e+16, "600 K": 2.7e+18, "900 K": 1.6e+19}, "fermi_level_above_the_conduction_band_bottom_eV": {"300 K": [-0.04, 0.03, 0.14, 0.4], "600 K": [-0.1, -0.04, 0.11, 0.38], "900 K": [-0.1, -0.07, 0.07, 0.35]}, "conductivity_mass_in_electron_masses": {"300 K": [0.16, 0.17, 0.23, 0.56], "600 K": [0.22, 0.22, 0.27, 0.59], "900 K": [0.3, 0.3, 0.33, 0.65]}, "seebeck_mass_in_electron_masses": {"300 K": [0.45, 0.51, 0.57, 0.89], "600 K": [0.56, 0.56, 0.59, 0.85], "900 K": [0.62, 0.62, 0.65, 0.85]}, "highest_power_factor_over_relaxation_time_1e10_W_per_m_K2_s": {"300 K": 9.5, "600 K": 20, "900 K": 31}, "doping_at_that_power_factor_per_cm3": {"300 K": 4e+19, "600 K": 8e+19, "900 K": 2e+20}, "seebeck_coefficient_at_that_power_factor_microvolt_per_K": {"300 K": -136, "600 K": -156, "900 K": -142}, "gap_of_these_bands_eV": 0.24}, "structure": {"cell": {"a": 15.457, "b": 4.247, "c": 10.175, "beta": 95.4}, "sites": [["Sb", "4i", 0.0185, 0, 0.2855], ["Sb", "4i", 0.2352, 0, 0.6837], ["Te", "4i", 0.1698, 0, 0.1454], ["Te", "4i", 0.3638, 0, 0.5035], ["Te", "4i", 0.427, 0, 0.1381]], "relaxed_in": "r²SCAN+rVV10", "starting_structure": "a calculated one from the Materials Project"}, "ground_state": {"method": "r²SCAN+rVV10", "program": "dft", "energy_above_hull_meV_per_atom": null, "magnetic_order": "none"}, "notes_on_the_results": {"notes": ["The undoped crystal's own electrons and holes change the coefficient by 10 μV/K or more up to 10¹⁹ per cm³ at 600 K and up to 10²⁰ at 900 K, and the second set's often at heavier doping and lower temperature too. Those values hang on the gap, and on giving electrons and holes the same relaxation time. r²SCAN usually makes a gap too narrow. HSE06 gives these bands a gap of 0.38 eV.", "The bands have a gap of 0.24 eV, against a gap of 0.35 eV without spin–orbit coupling.", "Within 0.3 eV of their bottom, the conduction bands have minima at a point near k = (0.77, 0, −0.14) (2 valleys) and at a point near k = (0.06, 0, 0.19) (2 valleys, 0.03 eV higher). Here k is in the reciprocal axes of the conventional cell. Valleys with a barrier of under 15 meV between them count as one. Where two bands cross, the interpolation can make the crossing look like a valley.", "The sums count the calculated bands' states within 1.2 eV of the band edges, with BoltzTraP2's limit on the Fermi function's argument (fd._FD_XMAX) set to 60. For the second set, our script finds the mean squared velocity at each energy in bins of 0.005 meV, on up to eight randomly shifted k-meshes.", "BoltzTraP2 interpolated the bands from 2,284 k-points that symmetry leaves distinct, and misses further points near the edges by about 1 meV. The crystal's lattice planes lie up to 10.1 Å apart, so each k-point near a band edge was put on a line of 12 across the zone, at right angles to those planes. As a check, the sums were repeated with lines of half as many, and with a Fourier series that is smoother from one line to the next, and on a coarser mesh of the interpolated bands, each time with other random shifts. That changes the given tables of Seebeck coefficients and conductivities by 4% or less, with a coefficient's size taken as at least 86 μV/K and at most 500. Any that it changes by over 5%, or doesn't give, is null, as is an axis's coefficient wherever its conductivity is. So is any mass or power factor that rests on one, or itself changes by over 10%, or whose best doping isn't settled."]}, "run_times": {"this_property": ["r²SCAN single point, 2 runs (10 atoms): 9 s (36 k-points) and 16 s (120 k-points) on 4 vCPUs (AMD EPYC).", "r²SCAN single point with band energies, 4 runs (10 atoms, 81 k-points): from 7 s (bands at 68 k-points) to 13 s (bands at 132 k-points) on 16 vCPUs (AMD EPYC), summing to 39 s.", "r²SCAN single point with band energies, 2 runs (10 atoms, 81 k-points): 13 s (bands at 10 k-points) and 18 s (bands at 30 k-points) on 4 vCPUs (AMD EPYC).", "r²SCAN+SOC single point with band energies, 13 runs (10 atoms, 60 k-points): from 21 s (bands at 36 k-points) to 3.2 min (bands at 226 k-points) on 16 vCPUs, summing to 20 min.", "BoltzTraP2, band interpolation and Boltzmann transport, 4 runs (10 atoms, 10 bands): from 50 s to 1.8 min (both of those: 2,284 irreducible k-points) on 4 vCPUs, summing to 5.9 min.", "BoltzTraP2, band interpolation and search for valleys (10 atoms, 10 bands, 707 irreducible k-points): 18 s on 4 vCPUs (AMD EPYC).", "Together these used 6.0 vCPU-hours."]}}